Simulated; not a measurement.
{"formula": "Y2AgSn", "space_group": "P2_1/m", "property": "magnetic ground state among collinear orders", "method": {"name": "r²SCAN", "program": "dft", "known_error": "On metals with no moment on V to Ni or in an f shell in our tests, it told rightly whether a magnet has a net moment or is an antiferromagnet in 4 of 7, gave moments to 7 of 18 that have no magnetic order, and made weak magnets' moments several times too large. Its competing phases and elements may have used any of our builds. Put on one zero, their energies agreed within 0.13 meV per atom in nine of ten, but about one magnetic run in fifty ended in another state."}, "notes": ["The moments are spins alone, and a site's is that within a sphere whose radius is about 0.4 of its atom's shortest bond.", "A label such as Y1 counts that element's sites, in the structure's order.", "The values with spin–orbit coupling rest on a further run, with no atom moved and the spins started along c. All the others leave it out.", "The polarisation is averaged over about 0.1 eV.", "r²SCAN can give a metal moments that are too large, or that the real one lacks, and can choose the wrong order."], "caution": "Some of these results are doubtful; see the notes after them.", "structure": {"cell": {"a": 6.19, "b": 4.539, "c": 7.923, "beta": 108.99}, "sites": [["Y", "2e", 0.2037, 0.25, 0.4352], ["Y", "2e", 0.2014, 0.25, 0.914], ["Ag", "2e", 0.6539, 0.25, 0.2869], ["Sn", "2e", 0.6595, 0.25, 0.7917]], "relaxed_in": "r²SCAN", "starting_structure": "a calculated one from the Alexandria database"}, "values": {"magnetic_order": "ferromagnetic", "kind_of_order_is_decided_in_this_method": true, "net_moment_μB_per_formula_unit": 0.89, "magnetisation_T": 0.098, "site_moments_μB": {"Y1": 0.18, "Y2": 0.16}, "spin_polarisation_at_fermi_level_percent": 44, "with_spin_orbit": {"sizes_of_spin_moments_μB": {"Y": 0.16}, "net_spin_moment_μB_per_formula_unit": 0.85}, "without_it_on_the_same_k_points": {"sizes_of_spin_moments_μB": {"Y": 0.16}, "net_spin_moment_μB_per_formula_unit": 0.85}, "list_of_orders": [{"order": "parallel spins", "energy_meV_per_magnetic_atom": 0}, {"order": "spins opposed in all of the Y1–Y1 pairs at 6.91 Å (0.2 μB on only half of the Y)", "energy_meV_per_magnetic_atom": 9.2}, {"order": "parallel spins (0.1 μB on Y)", "energy_meV_per_magnetic_atom": 13.3}, {"order": "no moments", "energy_meV_per_magnetic_atom": 30}]}, "ground_state": {"method": "r²SCAN", "program": "dft", "energy_above_hull_meV_per_atom": 49}, "notes_on_the_results": {"notes": ["By their coarse meshes of k-points, the list's energies can be several meV off.", "This is the lowest state found from 25 collinear starts. The list's distances and energies, per Y, are from rougher runs with fewer k-points, on the structure relaxed from parallel spins. With the two compared states relaxed and with the full k-points, the best other state lies 8.9 meV per Y higher."]}}